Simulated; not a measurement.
{"formula": "MgSnSb", "space_group": "Cm", "property": "electric field gradients and quadrupole couplings", "method": {"name": "r²SCAN+rVV10", "program": "dft", "known_error": "In our tests on 74 crystals, 83 quadrupole couplings of various elements lay typically 10% from the measured ones, and within 25% four times in five, though small ones can be far off."}, "notes": ["The gradients are for atoms at rest. Vzz is the tensor's principal value of largest size. A coupling is the size of eQVzz/h, for the isotope's tabulated quadrupole moment Q (Stone, IAEA, INDC(NDS)-0833, 2021). A site's number counts its element's sites in the structure's order.", "Spin–orbit coupling is left out, which can move the gradients at and beside Sn and Sb. In our tests it moved some heavy elements' by next to nothing, and Bi's in Bi₂Se₃ by over half."], "caution": "Some of these results are doubtful; see the notes after them.", "structure": {"cell": {"a": 8.033, "b": 4.873, "c": 9.88, "beta": 98.04}, "sites": [["Mg", "2a", 0, 0, 0], ["Mg", "2a", 0.4587, 0, 0.7641], ["Sn", "2a", 0.4612, 0, 0.3377], ["Sn", "2a", 0.8148, 0, 0.4288], ["Sb", "2a", 0.3523, 0, 0.0537], ["Sb", "2a", 0.7936, 0, 0.7127]], "relaxed_in": "r²SCAN+rVV10", "starting_structure": "a calculated one from the Alexandria database"}, "values": {"sites": {"Mg1": {"Vzz_1e21_V_per_m2": 2.24, "asymmetry": 0.3, "isotope": "25Mg", "quadrupole_coupling_size_MHz": 10.8, "highest_NQR_line_MHz": 3.18}, "Mg2": {"Vzz_1e21_V_per_m2": 2.36, "asymmetry": 0.31, "isotope": "25Mg", "quadrupole_coupling_size_MHz": 11.4, "highest_NQR_line_MHz": 3.35}, "Sn1": {"Vzz_1e21_V_per_m2": -4.46, "asymmetry": 0.27}, "Sn2": {"Vzz_1e21_V_per_m2": 3.19, "asymmetry": 0.59}, "Sb1": {"Vzz_1e21_V_per_m2": 28.8, "asymmetry": 0.12, "Vzz_axis": "towards a neighbouring Sn", "isotope": "121Sb", "quadrupole_coupling_size_MHz": 378, "highest_NQR_line_MHz": 113}, "Sb2": {"Vzz_1e21_V_per_m2": 28.5, "asymmetry": 0.13, "Vzz_axis": "along c (towards a neighbouring Sn)", "isotope": "121Sb", "quadrupole_coupling_size_MHz": 374, "highest_NQR_line_MHz": 112}}}, "ground_state": {"method": "r²SCAN+rVV10", "program": "dft", "energy_above_hull_meV_per_atom": 77, "magnetic_order": "none"}, "notes_on_the_results": {"notes": ["By Löwdin's projections, Sb1's p orbital along the axis of Vzz holds 1.18 electrons, and the two across it 1.63 each on average; Sb2's p orbital along the axis of Vzz holds 1.18 electrons, and the two across it 1.63 each on average. These counts move charge from anions to cations, so they compare only between sites with like neighbours, and to about 0.03 electron. In our tests such counts followed large changes of a gradient, but not always those of about 10%.", "At Mg1, Mg2, Sn1 and Sn2, a coarser mesh of k-points may change the gradient by up to a quarter, or by 0.04 × 10²¹ V/m² where it is small.", "The remaining notes are on the crystal's structure and ground state.", "The crystal's relaxation began in space group P1 with 6 atoms in the primitive cell, and ended within 0.03 Å of the higher symmetry of space group Cm.", "The ground state's bands, in r²SCAN+rVV10, touch or overlap only slightly, and that functional can close a real gap."]}, "run_times": {"this_property": ["r²SCAN+rVV10 single point with electric field gradients, 2 runs (6 atoms): 32 s (1,092 k-points) and 53 s (2,142 k-points) on 16 vCPUs (AMD EPYC).", "r²SCAN+rVV10 single point (6 atoms, 480 k-points): 27 s on 16 vCPUs (AMD EPYC).", "Together these used 30 vCPU-minutes."]}}